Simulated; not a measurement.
{"formula": "Re3P4", "space_group": "C2/m", "property": "plasma frequency and Fermi velocity", "method": {"name": "r²SCAN", "program": "The DFT code and BoltzTraP2 26.3.1", "known_error": "In our tests on 28 metals, its plasma frequencies missed the measured ones by 13% in the median and were mostly too high, most of all in the magnets Fe and FeSn, at 1.7 and 2.6 times the measured."}, "notes": ["BoltzTraP2 interpolated the bands from 1403 irreducible k-points. The sums over the Fermi surface are at 300 K, without spin–orbit coupling. The plasma frequency is Drude's, unscreened. All electrons are taken to have one mean free path λ, which isn't calculated. Correlations that make electrons heavier are left out."], "values": {"plasma_frequency_eV": 3.44, "rms_fermi_velocity_1e5_m_per_s": 4.33, "resistivity_times_mean_free_path_1e-16_ohm_m2": 19.3, "lowest_plasma_frequency_eV": 2.36, "highest_plasma_frequency_eV": 4.73, "resistivity_times_mean_free_path_along_best_axis_1e-16_ohm_m2": 11.5, "resistivity_times_mean_free_path_along_worst_axis_1e-16_ohm_m2": 33.2}, "structure": {"cell": {"a": 12.188, "b": 3.031, "c": 6.039, "beta": 113.85}, "sites": [["Re", "2a", 0, 0, 0], ["Re", "4i", 0.2637, 0, 0.3189], ["P", "4i", 0.086, 0, 0.4363], ["P", "4i", 0.3512, 0, 0.0235]], "relaxed_in": "r²SCAN", "starting_structure": "a calculated one from the Materials Project"}, "ground_state": {"method": "r²SCAN", "program": "dft", "energy_above_hull_meV_per_atom": 0, "magnetic_order": "none"}, "notes_on_the_results": {"notes": ["The plasma frequency is 4.73 eV along c, 2.73 normal to the bc plane and 2.36 along b, with a root mean square of 3.44. On their own k-mesh, these sums have 0.35 states per eV and atom at the Fermi level.", "The resistivity times λ is 11.5 × 10⁻¹⁶ Ω m² at 2° from c, 26.0 at 2° from the normal to the bc plane and 33.2 along b, with a harmonic mean of 19.3."]}, "run_times": {"this_property": ["r²SCAN single point with band energies, 5 runs (7 atoms, 450 k-points): from 9 s (bands at 239 k-points) to 15 s (bands at 1,403 k-points) on 16 vCPUs (AMD EPYC), summing to 51 s.", "BoltzTraP2, band interpolation and Boltzmann transport, 3 runs (7 atoms, 3 bands): from 4 s (239 irreducible k-points) to 13 s (1,403 irreducible k-points) on 4 vCPUs (AMD EPYC), summing to 25 s.", "Together these used 15 vCPU-minutes."]}}